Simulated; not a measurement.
{"formula": "C30H30CoF6N6O2", "space_group": "P-1", "property": "magnetic ground state among collinear orders", "method": {"name": "r²SCAN+rVV10", "program": "dft", "known_error": "On insulators without a U in our tests, it told rightly whether a magnet has a net moment or is an antiferromagnet in 124 of 135, missed measured ordered moments by 0.4 μB on average, and gave an order to 9 of 22 that really have none. Its competing phases and elements may have used any of our builds. Put on one zero, their energies agreed within 0.13 meV per atom in nine of ten, but about one magnetic run in fifty ended in another state."}, "notes": ["The moments are spins alone, and a site's is that within a sphere whose radius is about 0.4 of its atom's shortest bond.", "A label such as N1 counts that element's sites, in the structure's order.", "Without a U, the gap in r²SCAN+rVV10 of a compound with moments on an open d shell can be several times too narrow."], "caution": "Some of these results are doubtful; see the notes after them.", "structure": {"cell": {"a": 8.199, "b": 9.026, "c": 10.782, "alpha": 72.71, "beta": 69.93, "gamma": 81.97}, "sites": [["N", "2i", 0.1047, 0.2249, 0.9527], ["N", "2i", 0.2175, 0.9362, 0.845], ["N", "2i", 0.3652, 0.2264, 0.4419], ["H", "2i", 0.0719, 0.5369, 0.279], ["H", "2i", 0.066, 0.918, 0.733], ["H", "2i", 0.1115, 0.5962, 0.7617], ["H", "2i", 0.1053, 0.296, 0.5073], ["H", "2i", 0.141, 0.1173, 0.4635], ["H", "2i", 0.1859, 0.2949, 0.3328], ["H", "2i", 0.24, 0.1302, 0.0874], ["H", "2i", 0.2735, 0.3226, 0.6072], ["H", "2i", 0.3094, 0.6158, 0.8855], ["H", "2i", 0.3032, 0.8273, 0.5561], ["H", "2i", 0.3766, 0.3746, 0.0542], ["H", "2i", 0.3951, 0.9551, 0.9355], ["H", "2i", 0.3501, 0.1245, 0.2352], ["H", "2i", 0.434, 0.1721, 0.6229], ["H", "2i", 0.4939, 0.3578, 0.5089], ["Co", "1a", 0, 0, 0], ["C", "2i", 0.0495, 0.6474, 0.2113], ["C", "2i", 0.0673, 0.3541, 0.8615], ["C", "2i", 0.1332, 0.7709, 0.2063], ["C", "2i", 0.1436, 0.4955, 0.8354], ["C", "2i", 0.1977, 0.9027, 0.7377], ["C", "2i", 0.2142, 0.2376, 0.0172], ["C", "2i", 0.2519, 0.742, 0.2939], ["C", "2i", 0.1905, 0.2334, 0.4358], ["C", "2i", 0.2537, 0.5063, 0.9038], ["C", "2i", 0.2899, 0.3735, 0.998], ["C", "2i", 0.3309, 0.852, 0.6387], ["C", "2i", 0.3803, 0.9247, 0.85], ["C", "2i", 0.3938, 0.2716, 0.5511], ["C", "2i", 0.5013, 0.8326, 0.6471], ["C", "2i", 0.5229, 0.8774, 0.7552], ["O", "2i", 0.1296, 0.9134, 0.1382], ["F", "2i", 0.2047, 0.8383, 0.3774], ["F", "2i", 0.2532, 0.5966, 0.376], ["F", "2i", 0.4176, 0.7721, 0.2156]], "relaxed_in": "r²SCAN+rVV10", "starting_structure": "a measured one from the Crystallography Open Database"}, "values": {"magnetic_order": "ferromagnetic", "kind_of_order_is_decided_in_this_method": false, "net_moment_μB_per_formula_unit": 3.0, "magnetisation_T": 0.049, "site_moments_μB": {"N1": 0.04, "N2": 0.03, "Co": 2.55, "O": 0.04}, "list_of_orders": [{"order": "spins opposed in all of the Co–Co pairs at 8.20 Å, all at 9.03 Å and none at 10.78 Å", "energy_meV_per_magnetic_atom": -0.1}, {"order": "spins opposed in none of the Co–Co pairs at 8.20 Å, all at 9.03 Å and all at 10.78 Å", "energy_meV_per_magnetic_atom": -0.1}, {"order": "spins opposed in none of the Co–Co pairs at 8.20 Å, all at 9.03 Å and none at 10.78 Å", "energy_meV_per_magnetic_atom": -0.1}, {"order": "spins opposed in all of the Co–Co pairs at 8.20 Å, all at 9.03 Å and all at 10.78 Å", "energy_meV_per_magnetic_atom": 0.0}, {"order": "parallel spins", "energy_meV_per_magnetic_atom": 0}]}, "ground_state": {"method": "r²SCAN+rVV10", "program": "dft", "energy_above_hull_meV_per_atom": 278}, "notes_on_the_results": {"notes": ["By their coarse meshes of k-points, the list's energies can be several meV off.", "The crystal's relaxation moved far from the starting structure.", "Its volume ends 9% smaller and its cell's a ends 7% shorter than in the measured structure from which it began. The calculation leaves out thermal and zero-point expansion.", "The magnetic order is undecided, since the lowest states are too close to rank with confidence. One of them has opposed spins and no net moment, and the values are for another. The spins lie 8.2 Å or more apart and hardly couple, so they would be paramagnetic at all but the lowest temperatures.", "This is the lowest state found from 13 collinear starts. The list's distances and energies, per Co, are from rougher runs with fewer k-points, on the structure relaxed from parallel spins. With the full k-points, and relaxed only where that promised a gain, the best other state lies within 0.1 meV per Co of it. The list leaves out further states, from 0.0 up.", "Other spin states of Co were relaxed from the one that is given, of a net 3 μB per Co, with any net moment held. They kept its symmetry, so another distortion could lower them. The state of 1 μB lies 74 meV per Co higher."]}}